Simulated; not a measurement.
{"formula": "CsNp3O9", "space_group": "P-1", "property": "relaxed structure and formation energy", "method": {"name": "r²SCAN+U (U = 1 eV on Np)", "program": "dft", "known_error": "On 18 oxides and halides of Np and Pu in our tests, each left out of the fit of its elements' energies, it missed measured formation enthalpies by 0.04 eV per atom on average, but, partly against estimated enthalpies, it put some halides 0.05 to 0.27 too low."}, "notes": ["A learned potential took the relaxation's first steps, and DFT finished it. No distortion of lower symmetry was looked for, except any that an order of spins or orbitals brings, so the crystal may be unstable against one.", "The values with spin–orbit coupling rest on a further run, with no atom moved and the spins started along c. All the others leave it out.", "The hull is built from a list of measured and predicted phases of these elements, in the same method. Most of those were relaxed by a learned potential and then loosely by DFT, which in a few left the potential's cell as it was.", "The energies of the metals with a U, and of O₂, F₂ and Cl₂, each have a shift that is fitted to measured formation enthalpies.", "A label such as Np1 counts that element's sites, in the structure's order.", "The formation energy is relative to bcc Cs, Np's fitted energy and O₂'s fitted energy.", "The moments on neptunium are the spins alone, without the orbital moment, which opposes the spin and is usually as large or larger. The real moments on neptunium, and their order, may be quite different, or they may vanish.", "Neptunium has no stable isotope, so this crystal is radioactive.", "Its gap is called direct or indirect in the zone of the magnetic cell, which is twice as large as the crystal's primitive cell and folds its bands.", "The formation energy isn't corrected for spin–orbit coupling.", "In our tests on NpO₂ and PuO₂, the gap in r²SCAN+U was 0.9 to 1.4 eV too narrow (against the measured gaps in McCleskey et al., J. Appl. Phys. 113, 013515, 2013).", "With spin–orbit coupling a gap in r²SCAN+U is usually too narrow, so it needn't be nearer the real one than the gap without.", "r²SCAN+U can choose the wrong magnetic order, or give one to a crystal that really has none.", "With a U, an order of the f orbitals can distort a crystal far more than it really does."], "caution": "Some of these results are doubtful; see the notes after them.", "structure": {"cell": {"a": 4.149, "b": 7.966, "c": 8.017, "alpha": 60.83, "beta": 89.82, "gamma": 89.67}, "sites": [["Cs", "1a", 0, 0, 0], ["Np", "1e", 0.5, 0.5, 0], ["Np", "1f", 0.5, 0, 0.5], ["Np", "1h", 0.5, 0.5, 0.5], ["O", "1b", 0, 0, 0.5], ["O", "1c", 0, 0.5, 0], ["O", "1g", 0, 0.5, 0.5], ["O", "2i", 0.4945, 0.211, 0.5905], ["O", "2i", 0.4986, 0.5956, 0.1772], ["O", "2i", 0.4998, 0.196, 0.2275]], "relaxed_in": "r²SCAN+U (U = 1 eV on Np)", "before_relaxation": {"source": "a calculated one from the Alexandria database", "space_group": "P6/mmm", "cell": {"a": 8.028, "c": 4.16}, "sites": [["Cs", "1a", 0, 0, 0], ["Np", "3g", 0.5, 0, 0.5], ["O", "3f", 0.5, 0, 0], ["O", "6m", 0.2071, 0.4142, 0.5]]}}, "values": {"formation_energy_eV_per_atom": -2.921, "energy_above_hull_meV_per_atom": 0, "band_gap_eV": 1.36, "gap_is_direct": false, "least_direct_gap_eV": 1.39, "density_g_per_cm3": 7.09, "volume_Å3_per_atom": 17.79, "magnetic_order": "antiferromagnetic", "kind_of_order_is_decided_in_this_method": true, "net_moment_μB_per_formula_unit": 0.0, "band_gap_with_spin_orbit_eV": 0.89, "dimensions_of_bonding": 3, "is_polar": false, "nearest_neighbours_Å": {"Np–O": 1.91, "Cs–O": 3.49}, "neighbours": {"Cs": "12 O at 3.49 to 3.59 Å [6 more O at 3.98 to 4.05 Å]", "Np1 and Np2": "6 O at 1.91 to 2.21 Å [NpO₆ octahedron, uneven bonds, angles 87 to 93°]", "Np3": "6 O (2 at 2.05, 2 at 2.07 and 2 at 2.31 Å) [NpO₆ octahedron, uneven bonds, angles 84 to 96°]", "O1, O2 and O3": "2 Np at 2.07 Å (180° apart)", "O4": "2 Np at 2.05 and 2.13 Å (145° apart) and 2 Cs at 3.53 and 3.55 Å", "O5 and O6": "2 Np (1 at 1.91 to 1.97 and 1 at 2.21 to 2.31 Å) (143 to 151° apart) and 2 Cs at 3.49 to 3.59 Å"}, "shortest_distances_of_other_pairs_Å": {"Np–Np": 3.98}, "lowest_mixture_of_other_formulas": [{"formula": "Cs2Np2O7", "space_group": "C2/m", "share_of_atoms": 0.423, "formation_energy_eV_per_atom": -2.774, "structure_is_by_analogy": true}, {"formula": "NpO3", "space_group": "I4/mcm", "share_of_atoms": 0.308, "formation_energy_eV_per_atom": -2.846, "structure_is_by_analogy": true}, {"formula": "Np2O5", "space_group": "C2/c", "share_of_atoms": 0.269, "formation_energy_eV_per_atom": -3.232, "structure_is_from": "the Materials Project"}], "energy_above_that_mixture_meV_per_atom": -2}, "notes_on_the_results": {"notes": ["The crystal's structure is within 0.1 Å of space group P2/m.", "The crystal's relaxation began in space group P6/mmm with 13 atoms in the primitive cell, and didn't keep that symmetry.", "Through its 6 O, each Np shares corners with 6 Np (Np–O–Np 143 to 180°). That count leaves out Cs.", "Another structure of this formula, one from Alexandria in space group Cmmm, lies 22 meV per atom above the crystal.", "Occupations of the f shells' natural orbitals, out of 1 for each spin, with U = 1 eV on Np: Np3, majority 0.99, 0.98, 0.35, 0.30, 0.13, 0.10, 0.08 and minority 0.22, 0.19, 0.11, 0.10, 0.07, 0.05, 0.00; Np2, majority 1.00, 0.43, 0.34, 0.30, 0.15, 0.14, 0.12 and minority 0.32, 0.23, 0.21, 0.14 × 2, 0.11, 0.00; Np1, majority 1.00, 0.50, 0.34, 0.25, 0.16, 0.15, 0.11 and minority 0.40, 0.23, 0.18, 0.14, 0.13, 0.10, 0.00. These 5f orbitals are found without spin–orbit coupling, which would mix them, so the real states are combinations of them.", "The electrons with a U may settle in several states, and this is the lowest that a search found in this cell. The orbitals with a U have less symmetry than the starting structure, and the atoms were free to follow."]}, "run_times": {"relaxation_and_ground_state": ["The learned potential PET-OMat, first guess at the structure, which DFT may not use (13 atoms): 8 s on 4 vCPUs (AMD EPYC).", "r²SCAN+U single point, 15 runs (13 atoms): from 29 s (112 k-points, light settings) to 10 min (54 k-points, spin-polarised) on 4 vCPUs, summing to 35 min.", "r²SCAN+U single point, 40 runs (spin-polarised): from 12 s (13 atoms, 54 k-points, light settings) to 3.7 min (13 atoms, 240 k-points) on 16 vCPUs, summing to 32 min.", "r²SCAN+U search for the lowest filling of the orbitals, 3 runs (spin-polarised, light settings): from 92 s (26 atoms, 8 k-points) to 12 min (13 atoms, 12 k-points) on 4 vCPUs (Intel Xeon), summing to 18 min.", "r²SCAN+U relaxation, 10 runs (spin-polarised): from 38 s (13 atoms, 225 k-points, 5 steps) to 3.0 h (13 atoms, 168 k-points, 31 steps) on 16 vCPUs, summing to 3.6 h.", "r²SCAN+U relaxation, with its SCF unconverged (13 atoms, 168 k-points, spin-polarised, 1 step): 9.2 min on 16 vCPUs (AMD EPYC).", "r²SCAN+U single point with band energies, 3 runs (26 atoms, spin-polarised): from 82 s (3×3×3 k-mesh, bands at 15 k-points) to 8.3 min (100 k-points, bands at 107 k-points) on 16 vCPUs (Intel Xeon), summing to 15 min.", "r²SCAN+U+SOC single point with band energies (26 atoms, 3×3×3 k-mesh, bands at 15 k-points): 5.5 min on 16 vCPUs (AMD EPYC).", "r²SCAN+U+SOC single point with band energies (26 atoms, 3×3×3 k-mesh, with a search for the band edges over many further k-points): 46 min on 32 vCPUs (Intel Xeon).", "Together these used 103 vCPU-hours."]}}